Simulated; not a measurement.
{"formula": "YBi2O4Br", "space_group": "P4/mmm", "property": "Seebeck coefficient against doping and temperature", "of": {"carriers": "electrons"}, "method": {"name": "Boltzmann equation at a constant relaxation time, on r²SCAN's bands with spin–orbit coupling", "program": "The DFT code and BoltzTraP2 26.3.1", "known_error": "In our only tests with gaps over 1 eV in r²SCAN, on three oxides and TiCoSb, whose gaps reach 2.2 eV, it fell short of all 14 measured coefficients, typically by a third. Our checks add no k-points between the lines that a note describes, so a value can occasionally be off by several times what they show, above all where many bands cross near an edge, as in a supercell."}, "notes": ["Each mass is that of one parabolic band with as many electrons and the same conductivity or Seebeck coefficient.", "The values without an axis are for grains of all orientations side by side.", "While one sign of carrier conducts, the coefficient depends on how the relaxation time changes with energy, and not on its length. The second set of values has scattering in proportion to the density of states, which in doped crystals missed measurements by more, nearly always falling short, and sometimes had the wrong sign.", "The highest power factor is sought among the dopings of 10¹⁷ to 10²¹ per cm³ that give the coefficient the carriers' own sign, and leave the Fermi level within 0.5 eV of the gap.", "Doping only moves the Fermi level in the static crystal's bands, which is crude at 10²¹ per cm³. Phonon drag and polarons are left out, and whether the crystal can be so doped or so heated isn't calculated.", "The remaining notes are on the crystal's structure and ground state.", "The gap in r²SCAN is typically 20 to 30% too narrow, by our tests.", "With spin–orbit coupling a gap in r²SCAN is usually too narrow, so it needn't be nearer the real one than the gap without."], "caution": "Some of these results are doubtful; see the notes after them.", "values": {"net_doping_per_cm3": [1e+18, 1e+19, 1e+20, 1e+21], "seebeck_coefficient_microvolt_per_K": {"300 K": [-344, -161, -46, null], "600 K": [-436, -243, -88, null], "900 K": [-490, -295, -124, null]}, "seebeck_coefficient_with_scattering_by_density_of_states_microvolt_per_K": {"300 K": [-297, -120, -22, null], "600 K": [-383, -193, -47, null], "900 K": [-434, -239, -72, null]}, "seebeck_coefficient_by_axis_microvolt_per_K": {"a": {"300 K": [-344, -161, -47, null], "600 K": [-436, -244, -91, null], "900 K": [-493, -298, -128, null]}, "c": {"300 K": [-342, -159, -42, null], "600 K": [-431, -238, -78, null], "900 K": [-480, -284, -105, null]}}, "conductivity_over_relaxation_time_1e18_per_ohm_m_s": {"300 K": [0.092, 0.9, 7.9, null], "600 K": [0.087, 0.86, 7.6, null], "900 K": [0.081, 0.8, 7.3, null]}, "conductivity_over_relaxation_time_by_axis_1e18_per_ohm_m_s": {"a": {"300 K": [0.11, 1.1, 9.6, null], "600 K": [0.11, 1.0, 9.4, null], "900 K": [0.1, 0.99, 9.0, null]}, "c": {"300 K": [0.053, 0.52, 4.3, null], "600 K": [0.049, 0.48, 4.1, null], "900 K": [0.045, 0.44, 3.7, null]}}, "undoped_seebeck_coefficient_microvolt_per_K": {"900 K": -501}, "undoped_seebeck_coefficient_with_scattering_by_density_of_states_microvolt_per_K": {"900 K": -882}, "undoped_seebeck_coefficient_by_axis_microvolt_per_K": {"a": {"900 K": -602}, "c": {"900 K": -159}}, "undoped_conductivity_over_relaxation_time_1e18_per_ohm_m_s": {"900 K": 0.0004}, "undoped_conductivity_over_relaxation_time_by_axis_1e18_per_ohm_m_s": {"a": {"900 K": 0.00047}, "c": {"900 K": 0.00027}}, "undoped_carriers_of_each_sign_per_cm3": {"900 K": 3900000000000000.0}, "fermi_level_above_the_conduction_band_bottom_eV": {"300 K": [-0.04, 0.04, 0.23, null], "600 K": [-0.13, 0.0, 0.22, null], "900 K": [-0.25, -0.06, 0.19, null]}, "conductivity_mass_in_electron_masses": {"300 K": [0.31, 0.31, 0.36, null], "600 K": [0.32, 0.33, 0.37, null], "900 K": [0.35, 0.35, 0.39, null]}, "seebeck_mass_in_electron_masses": {"300 K": [0.31, 0.31, 0.33, null], "600 K": [0.32, 0.32, 0.34, null], "900 K": [0.33, 0.33, 0.34, null]}, "highest_power_factor_over_relaxation_time_1e10_W_per_m_K2_s": {"300 K": 2.4, "600 K": 6.5, "900 K": 11}, "doping_at_that_power_factor_per_cm3": {"300 K": 1e+19, "600 K": 4e+19, "900 K": 7e+19}, "seebeck_coefficient_at_that_power_factor_microvolt_per_K": {"300 K": -135, "600 K": -134, "900 K": -144}, "gap_of_these_bands_eV": 1.59}, "structure": {"cell": {"a": 3.879, "c": 9.26}, "sites": [["Y", "1a", 0, 0, 0], ["Bi", "2h", 0.5, 0.5, 0.2679], ["O", "4i", 0, 0.5, 0.1488], ["Br", "1b", 0, 0, 0.5]], "relaxed_in": "r²SCAN", "starting_structure": "a measured one from the Crystallography Open Database"}, "ground_state": {"method": "r²SCAN", "program": "dft", "energy_above_hull_meV_per_atom": 0, "magnetic_order": "none"}, "notes_on_the_results": {"notes": ["The bands have a gap of 1.59 eV, against a gap of 1.81 eV without spin–orbit coupling.", "Within 0.3 eV of their bottom, the conduction bands have minima at Γ (one valley).", "The sums count the calculated bands' states within 1.2 eV of the band edges, with BoltzTraP2's limit on the Fermi function's argument (fd._FD_XMAX) set to 60. For the second set, our script finds the mean squared velocity at each energy in bins of 0.005 meV, on up to eight randomly shifted k-meshes.", "BoltzTraP2 interpolated the bands from 680 k-points that symmetry leaves distinct, and misses further points near the edges by about 1 meV. The crystal's lattice planes lie up to 9.3 Å apart, so each k-point near a band edge was put on a line of 16 across the zone, at right angles to those planes. As a check, the sums were repeated with lines of half as many, and with a Fourier series that is smoother from one line to the next, each time with other random shifts. That changes the given tables of Seebeck coefficients and conductivities by 1% or less, with a coefficient's size taken as at least 86 μV/K and at most 500.", "The undoped values hang on the gap, and the coefficient above all on the assumption that electrons and holes have the same relaxation time. At 900 K they hold only for a perfect crystal, since a real one's defects can outnumber so few carriers. At 300 and 600 K so few carriers cross the gap that they aren't given.", "A null Seebeck coefficient at one doping is where the Fermi level would lie over 0.5 eV beyond the gap, which wasn't calculated."]}, "run_times": {"this_property": ["r²SCAN+SOC single point with band energies, 3 runs (8 atoms, 72 k-points): from 7 s (bands at 47 k-points) to 13 s (bands at 113 k-points) on 16 vCPUs (AMD EPYC), summing to 28 s.", "r²SCAN+SOC single point with band energies, 3 runs (8 atoms, 72 k-points): from 35 s (bands at 175 k-points) to 45 s (bands at 176 k-points) on 4 vCPUs (Intel Xeon), summing to 1.9 min.", "BoltzTraP2, band interpolation and Boltzmann transport, 3 runs (8 atoms, 7 bands): from 12 s to 16 s (both of those: 680 irreducible k-points) on 4 vCPUs (AMD EPYC), summing to 40 s.", "BoltzTraP2, band interpolation and search for valleys (8 atoms, 7 bands, 160 irreducible k-points): 3 s on 4 vCPUs (AMD EPYC).", "Together these used 18 vCPU-minutes."]}}